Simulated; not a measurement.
{"formula": "Li2C2N8·2H2O", "space_group": "P-1", "property": "orbital make-up of the electronic states", "method": {"name": "r²SCAN+rVV10, with Löwdin's projections of the states", "program": "our DFT code", "known_error": "In our tests on 61 crystals, our DFT code and VASP agreed within 0.05 eV on a centre and 1 point on a share nine times in ten, but another choice of orbitals often changes a share by 10 to 60% of itself, and typically moves a centre by 0.1 eV, or by 0.3 for an early metal's d and 0.7 for a metal's p."}, "notes": ["Our DFT code projects the states on free atoms' orbitals, made orthogonal by Löwdin's method, and our own script averages over energy, so counts and shares are approximate.", "A shell's centre is the mean energy of the middle 80% of its filled states, over all its element's atoms, and its marks are the means around their 10% and 90% points. Its count includes its share of the bonds, so a formally empty shell has one too.", "Energies are from the valence-band top, and states are counted down to −12 eV. A shell may have gaps between its marks, so its centre is a mean and needn't be a level. Weight in a distant band can pull a mark far out, and the centre too.", "The shares of the highest filled and the lowest empty state are means over any states that are degenerate with them. Those within 0.3 eV can differ, since a flatter band nearby can outweigh that state.", "The rest of the states lies in shells that aren't named, such as most elements' outer s, or in no orbital, as between the atoms. Most metals' empty p shells aren't projected on, so their neighbours' counts and shares take in part of that weight.", "The remaining notes are on the crystal's structure and ground state.", "The gap in r²SCAN+rVV10 is typically 20 to 30% too narrow, by our tests."], "caution": "Some of these results are doubtful; see the notes after them.", "structure": {"cell": {"a": 3.322, "b": 7.319, "c": 7.391, "alpha": 83.17, "beta": 87.87, "gamma": 80.76}, "sites": [["Li", "2i", 0.0634, 0.133, 0.2806], ["C", "2i", 0.0447, 0.5784, 0.4377], ["O", "2i", 0.4629, 0.7709, 0.8414], ["N", "2i", -0.0026, 0.7542, 0.4775], ["N", "2i", 0.1125, 0.8517, 0.3259], ["N", "2i", 0.1874, 0.5664, 0.2673], ["N", "2i", 0.2259, 0.7398, 0.2015], ["H", "2i", 0.4027, 0.7683, 0.9742], ["H", "2i", 0.4324, 0.3597, 0.1799]], "relaxed_in": "r²SCAN+rVV10", "starting_structure": "a calculated one from the Materials Cloud three-dimensional crystals database, as copied in the data set Massive Atomic Diversity"}, "values": {"filled_shells": {"C 2p": {"electrons_per_atom": 2.5, "centre_eV": -5.66, "lower_mark_eV": -10.9, "upper_mark_eV": -0.7}, "O 2p": {"electrons_per_atom": 5.1, "centre_eV": -3.53, "lower_mark_eV": -7.1, "upper_mark_eV": -1.3}, "N 2p": {"electrons_per_atom": 3.4, "centre_eV": -3.48, "lower_mark_eV": -9.5, "upper_mark_eV": -0.8}, "H 1s": {"electrons_per_atom": 0.4, "centre_eV": -6.54, "lower_mark_eV": -7.8, "upper_mark_eV": -3.7}}, "shares_within_0.3_eV_of_the_valence_band_top_percent": {"N 2p": 74, "C 2p": 25, "O 2p": 1, "the rest": 1}, "shares_within_0.3_eV_of_the_conduction_band_bottom_percent": {"N 2p": 67, "C 2p": 27, "H 1s": 1, "the rest": 5}, "shares_of_the_highest_filled_state_percent": {"N 2p": 73, "C 2p": 26, "the rest": 1}, "shares_of_the_lowest_empty_state_percent": {"N 2p": 67, "C 2p": 26, "H 1s": 1, "the rest": 6}}, "ground_state": {"method": "r²SCAN+rVV10", "program": "our DFT code", "energy_above_hull_meV_per_atom": 181, "magnetic_order": "none"}, "notes_on_the_results": {"notes": ["What a shell has below the lowest energy that is counted, as in the 2s bands of N, O and F, is left out, so its count can be short. That limit may run through a band here, so the marks and centres of C 2p may depend on it."]}, "run_times": {"this_property": ["Our DFT code, r²SCAN+rVV10 single point with density of states (18 atoms, 128 k-points, 1,088-point k-mesh for the density of states): 30 s on 16 vCPUs (AMD EPYC)."]}}